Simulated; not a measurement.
{"formula": "HfRu", "space_group": "Pm-3m", "property": "phonon-limited electrical resistivity", "method": {"name": "Harmonic phonons and their coupling to the electrons by linear response in r²SCAN, without spin–orbit coupling, and then the Boltzmann equation, whose result our own script scales to the converged plasma energy", "program": "dft", "known_error": "In our tests it gave 0.35 to 1.6 times the measured resistivities of 37 compounds, and typically 0.85 times."}, "notes": ["The mesh of phonons stands for a supercell 14 Å wide. The electrons' smearing of 0.4 eV, with which the phonons were calculated, can hide a weak charge-density wave. For the sums over the Fermi surface, the phonons and their coupling were interpolated onto a much denser mesh.", "The wire is a square one along an edge of the cubic cell, whose walls scatter every electron diffusely. Wires in other directions may differ: in our two tests on cubic metals, they gave up to 7% more in NiAl, and about twice as much in ReO₃.", "In our tests on 20 superconductors, λ in r²SCAN was typically 1.5 times the value inferred from experiment."], "caution": "Some of these results are doubtful; see the notes after them.", "structure": {"cell": {"a": 3.231}, "sites": [["Hf", "1a", 0, 0, 0], ["Ru", "1b", 0.5, 0.5, 0.5]], "relaxed_in": "r²SCAN", "starting_structure": "a measured one from the Crystallography Open Database"}, "values": {"resistivity_300K_microohm_cm": 5.6, "resistivity_rise_300K_percent_per_K": 0.37, "resistivity_77K_microohm_cm": 0.76, "resistivity_of_8nm_wire_along_best_of_three_axes_300K_microohm_cm": 37, "current_weighted_mean_free_path_300K_nm": 52, "drude_lifetime_300K_fs": 50, "electronic_thermal_conductivity_by_wiedemann_franz_300K_W_per_m_K": 130, "plasma_energy_eV": 4.2, "root_mean_square_fermi_speed_1e6_m_per_s": 0.82, "states_of_both_spins_at_fermi_level_per_eV_per_atom": 0.17, "electron_phonon_coupling_lambda": 0.11, "transport_electron_phonon_coupling": 0.1, "phonon_energy_below_which_half_of_the_transport_coupling_lies_meV": 21, "phonon_energy_below_which_half_of_the_resistivity_at_77K_lies_meV": 17}, "ground_state": {"method": "r²SCAN", "program": "dft", "energy_above_hull_meV_per_atom": 0, "magnetic_order": "none"}, "notes_on_the_results": {"notes": ["In μΩ cm, the resistivity is 1207 times the transport coupling, λ_tr, over the square of the plasma energy in eV, times 0.95 for how fully 300 K excites the phonons, and times 0.83 for the rest: the current favours the states that scatter least, and the bands change within kT of the Fermi level. The rise with temperature and the value at 77 K are by Ziman's formula, which at 77 K lay 10 to 80% above the full Boltzmann equation in our tests.", "The mean free path isn't scaled to the converged plasma energy, and its convergence with the mesh for the Fermi surface wasn't checked. With an eighth of the points on the mesh for the Fermi surface, the resistivity comes out within 1%, and the wire's differs by under 1%. The full mesh's density of states is within 3% of the converged one. The phonons' own mesh wasn't refined. At q = (0.5, 0, 0) and q = (0.5, 0.5, 0) in the reciprocal axes of the cell that is given, where a distortion would double the primitive cell, the phonons are merely interpolated, so an instability there could be missed."]}, "run_times": {"this_property": ["r²SCAN single point (2 atoms, 256 k-points): 3 s on 4 vCPUs (Intel Xeon 6975P-C).", "r²SCAN relaxation (2 atoms, 2,916 k-points, 4 steps): 6 s on 4 vCPUs (Intel Xeon 6975P-C).", "r²SCAN relaxation (2 atoms, 6,912 k-points, 4 steps): 4 s on 16 vCPUs (AMD EPYC).", "r²SCAN DFPT electron–phonon coupling with its ground state, Boltzmann resistivity and Eliashberg equations (2 atoms, 1,458 k-points, 54-point q-mesh, 35,152-point fine k- and q-mesh): 9.4 min on 16 vCPUs (Intel Xeon).", "Together these used 2.5 vCPU-hours."]}}